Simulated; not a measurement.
{"formula": "Sr4Mg3Pd2", "space_group": "C2/m", "property": "optical response and colour of a metal", "method": {"name": "r²SCAN", "program": "dft", "known_error": "In our tests on 21 metals, its reflectance near 633 nm missed the measured one by 4 percentage points in the median, but by 19 to 28 in copper, TiN and AuAl₂, and in an earlier test by 38 in VN."}, "notes": ["The spectrum is that of independent particles, without local fields or spin–orbit coupling. The free electrons' damping isn't calculated, but taken as 0.1 eV. The transitions between bands are smeared by 0.1 eV, and their lifetimes, which would smooth peaks and dips, are left out.", "A reflectance is a flat surface's at normal incidence, and the colour is that of its mirror reflection in daylight. They and ε are means over polarisations. The film is free-standing and has that mean ε, and the sunlight is AM1.5G. The sphere is far smaller than the wavelength, and a value for a range is a mean over photon energy. The dip is the lowest clear local minimum from 390 to 750 nm, and its place is only rough.", "The lowest plasmon is taken as the first energy at which ε₁ rises through zero with an ε₂ under 2, or under 5 if that zero is sharp. The strongest peak of energy loss can lie far higher. Over 8 eV ε₁ often grazes zero, so the plasmon can be many eV wide, and another zero could have counted. Its energy hasn't been tested against measurement."], "structure": {"cell": {"a": 17.343, "b": 4.329, "c": 8.065, "beta": 110.45}, "sites": [["Sr", "4i", 0.2278, 0, 0.1826], ["Sr", "4i", 0.4214, 0, 0.6376], ["Mg", "2a", 0, 0, 0], ["Mg", "4i", 0.0936, 0, 0.7411], ["Pd", "4i", 0.4067, 0, 0.0503]], "relaxed_in": "r²SCAN", "starting_structure": "a calculated one from the Alexandria database"}, "values": {"unscreened_plasma_energy_of_free_electrons_eV": 3.21, "least_unscreened_plasma_energy_over_polarisations_eV": 3.02, "polarisation_of_plasmon_and_onset": "none, as they are those of the mean ε", "lowest_plasmon_eV": 8.07, "interband_onset_eV": null, "reflectance_percent": {"450 nm": 49, "550 nm": 64, "633 nm": 67, "650 nm": 68}, "permittivity_at_633_nm": {"ε1": -8.4, "ε2": 8.0}, "dip_in_reflectance": {"wavelength_nm": 390, "reflectance_percent": 40}, "interband_ε2": {"0.5 eV": 71, "0.75 eV": 47, "1 eV": 27, "1.25 eV": 22, "1.5 eV": 13, "2 eV": 7.6, "3 eV": 4.3, "5 eV": 2.3}, "plasmonic_quality_−ε1/ε2_at_633_nm": 1.1, "colour_CIELAB": {"L*": 84, "a*": -3, "b*": 13, "C*": 13}, "sunlight_absorbed_by_an_opaque_piece_percent": 33, "daylight_through_a_10_nm_film_percent": 49, "width_of_hyperbolic_range_eV": 0.0, "absorption_of_a_small_sphere_in_water_um2_per_um3": {"400 to 700 nm": 45, "700 to 1350 nm": 5.8}, "mean_interband_ε2_from_800_to_2500_nm": 34}, "ground_state": {"method": "r²SCAN", "program": "dft", "energy_above_hull_meV_per_atom": 45, "magnetic_order": "none"}, "notes_on_the_results": {"notes": ["The free electrons' plasma energy is 3.21 eV (3.3 along b, 3.3 at 18° from c and 3.0 at 39° from a). With the transitions between bands, the lowest plasmon lies at 8.07 eV, where the mean ε₁ rises through zero and ε₂, with the free electrons' part, is 0.85.", "The mean ε₂ of the transitions between bands is already over 1 at 0.3 eV, the lowest energy that is looked at, so no onset is given. A clear window, in which it stays under 1 just above the plasmon, is looked for only where the plasmon lies under 5 eV.", "At 633 nm, by axis, ε is −9.9 + 7.1i along b, −8.9 + 6.4i at 14° from c and −6.5 + 11i at 34° from a. Depending on the polarisation, the reflectance runs from 59 to 72%, a contrast of 13 points.", "The absorption of a small sphere of it in water has no strong, clear peak between 0.5 and 5 eV, but rises to 128 μm² per μm³ by 5 eV. The sphere's plasmon needs ε₁ near −3.5 and a small ε₂.", "From 3.17 eV to 3.52 eV, ε₁ is negative for one polarisation and positive for another, and that is the widest of several such stretches. But to count as hyperbolic it has to be larger in size than ε₂ in both, and no such range is 0.05 eV wide. Within that stretch it comes nearest at 3.44 eV, where ε is −2.7 + 3.8i along b and 0.36 + 5.6i at 37° from c."]}, "run_times": {"this_property": ["r²SCAN single point with independent-particle optics (9 atoms, 240 k-points, 120-point k-mesh for the optics, 162 bands, k·p interpolation between the k-points): 54 s on 16 vCPUs (AMD EPYC)."]}}